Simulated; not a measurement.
{"formula": "RbBiGe2Cl8", "space_group": "P-1", "property": "relaxed structure and formation energy", "method": {"name": "r²SCAN+rVV10", "program": "dft"}, "notes": ["The values with spin–orbit coupling rest on a further run, with no atom moved. All the others leave it out. In our tests on four compounds of Pb, formation energies lay 0.12 eV per atom below measured enthalpies on average without the coupling, and 0.03 below with it.", "The hull is built from a list of measured and predicted phases of these elements, in the same method. Most of those were relaxed by a learned potential and then loosely by DFT, which in a few left the potential's cell as it was.", "Without spin–orbit coupling, which lowers free atoms of Tl, Pb, Bi and Po, the cohesive energy is too high.", "A label such as Cl1 counts that element's sites, in the structure's order.", "Our list of phases has no other structure of this formula, so none was compared.", "Without spin–orbit coupling, the gap in r²SCAN+rVV10 of a compound of Pb, Bi or Po can be far wider than the real one, as it is in PbTe and Bi₂Te₃.", "With spin–orbit coupling a gap in r²SCAN+rVV10 is usually too narrow, so it needn't be nearer the real one than the gap without."], "values": {"formation_energy_eV_per_atom": -1.242, "energy_above_hull_meV_per_atom": 63, "cohesive_energy_eV_per_atom": 3.08, "band_gap_eV": 2.94, "gap_is_direct": false, "least_direct_gap_eV": 3.18, "density_g_per_cm3": 3.3, "volume_Å3_per_atom": 30.3, "magnetic_order": "none", "formation_energy_with_spin_orbit_eV_per_atom": -1.206, "band_gap_with_spin_orbit_eV": 2.17, "least_direct_gap_with_spin_orbit_eV": 2.37, "dimensions_of_bonding": 3, "is_polar": false, "nearest_neighbours_Å": {"Ge–Cl": 2.28, "Bi–Cl": 2.68, "Rb–Cl": 3.17}, "neighbours": {"Rb": "6 Cl (2 at 3.17, 2 at 3.24 and 2 at 3.30 Å)", "Bi": "6 Cl (2 at 2.68, 2 at 2.73 and 2 at 2.77 Å) [BiCl₆ octahedron, angles 86 to 94°]", "Ge": "4 Cl at 2.28 to 2.78 Å [GeCl₄, all to one side, with angles of 83 to 168°]", "Cl1 and Cl3": "1 Bi at 2.68 to 2.73 Å, 1 Ge at 2.61 to 2.78 Å (Bi–Cl–Ge 128 to 140°) and 1 Rb at 3.17 to 3.24 Å", "Cl2": "1 Ge at 2.41 Å and 1 Bi at 2.77 Å (Ge–Cl–Bi 128°)", "Cl4": "1 Ge at 2.28 Å and 1 Rb at 3.30 Å"}, "lowest_mixture_of_other_formulas": [{"formula": "RbBi2Cl7", "space_group": "P-1", "share_of_atoms": 0.417, "formation_energy_eV_per_atom": -1.485, "structure_is_by_analogy": true}, {"formula": "GeCl4", "space_group": "P2_1/c", "share_of_atoms": 0.312, "formation_energy_eV_per_atom": -1.155, "structure_is_from": "the Materials Project"}, {"formula": "RbGeCl3", "space_group": "P2_1/m", "share_of_atoms": 0.208, "formation_energy_eV_per_atom": -1.565, "structure_is_from": "the Materials Project"}, {"formula": "Ge", "share_of_atoms": 0.062}], "energy_above_that_mixture_meV_per_atom": 63}, "structure": {"cell": {"a": 5.99, "b": 6.688, "c": 9.175, "alpha": 97.68, "beta": 86.93, "gamma": 91.66}, "sites": [["Rb", "1a", 0, 0, 0], ["Bi", "1b", 0, 0, 0.5], ["Ge", "2i", 0.4863, 0.518, 0.2562], ["Cl", "2i", 0.2432, 0.166, 0.2915], ["Cl", "2i", 0.2561, 0.657, 0.4674], ["Cl", "2i", 0.2771, 0.1456, 0.7182], ["Cl", "2i", 0.2502, 0.6035, 0.0886]], "relaxed_in": "r²SCAN+rVV10", "before_relaxation": {"source": "a calculated one from the Alexandria database", "space_group": "P-1", "cell": {"a": 6.448, "b": 7.02, "c": 9.415, "alpha": 92.76, "beta": 90.79, "gamma": 95.47}, "sites": [["Rb", "1a", 0, 0, 0], ["Bi", "1b", 0, 0, 0.5], ["Ge", "2i", 0.4501, 0.5535, 0.2809], ["Cl", "2i", 0.2139, 0.1965, 0.2991], ["Cl", "2i", 0.2375, 0.6893, 0.4646], ["Cl", "2i", 0.2739, 0.1365, 0.7158], ["Cl", "2i", 0.2744, 0.6349, 0.0841]]}}, "notes_on_the_results": {"notes": ["DFT reaches this structure both by itself and after a learned potential has taken the relaxation's first steps. No distortion of lower symmetry was looked for, except any that an order of spins or orbitals brings, so the crystal may be unstable against one.", "Through its 6 Cl, Bi shares corners with 6 Ge. Through its 4 Cl, Ge shares corners with 3 Bi. That count leaves out Rb.", "The formation energy is relative to bcc Rb, rhombohedral Bi, diamond Ge and Cl₂ molecules.", "No moments survive from a start with parallel spins.", "The band gap is indirect, from the zone-boundary point k = (0, 0, 0.5) to the zone-boundary point k = (0, 0.5, 0). The least direct gap lies at the zone-boundary point k = (0.5, 0, 0.5). Here k is in the reciprocal axes of the conventional cell."], "on_the_method": {"known_error": "On compounds with a large volume per atom in our tests, it missed measured formation enthalpies by 0.06 eV per atom and volumes by 1.7% on average. Its competing phases and elements may have used any of our builds. Put on one zero, their energies agreed within 0.13 meV per atom in nine of ten, but about one magnetic run in fifty ended in another state."}}, "run_times": {"relaxation_and_ground_state": ["The learned potential PET-MAD, first guess at the structure, which DFT may not use (12 atoms): 10 s on 4 vCPUs (Intel Xeon).", "r²SCAN+rVV10 single point, 2 runs (12 atoms, 24 k-points, spin-polarised): 10 to 14 s each on 16 vCPUs (Intel Xeon).", "r²SCAN+rVV10 single point (12 atoms, 18 k-points): 9 s on 4 vCPUs (Intel Xeon).", "r²SCAN+rVV10 relaxation, 4 runs (12 atoms): from 10 s (18 k-points, 2 steps) to 18 s (24 k-points, 10 steps) on 16 vCPUs (Intel Xeon), summing to 58 s.", "r²SCAN+rVV10 single point with band energies, 3 runs (12 atoms, 32 k-points): from 9 s (bands at 67 k-points) to 30 s (bands at 106 k-points) on 16 vCPUs (Intel Xeon), summing to 50 s.", "r²SCAN+rVV10+SOC single point with band energies, 2 runs (12 atoms, 18 k-points): 13 s (bands at 12 k-points) and 21 s (with a search for the band edges over many further k-points) on 16 vCPUs (Intel Xeon).", "Together these used 46 vCPU-minutes."]}}